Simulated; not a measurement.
{"formula": "LaBiZnFeO6", "space_group": "Pc", "property": "magnetic ground state among collinear orders", "method": {"name": "r²SCAN+U (U = 2.5 eV on Fe)", "program": "dft", "known_error": "On oxides and halides with a U in our tests, it told rightly whether a magnet has a net moment or is an antiferromagnet in 158 of 184, missed measured ordered moments by 0.3 μB on average, and gave an order to 10 of 11 that really have none. Its competing phases and elements may have used any of our builds. Put on one zero, their energies agreed within 0.13 meV per atom in nine of ten, but about one magnetic run in fifty ended in another state."}, "notes": ["The moments are spins alone, and a site's is that within a sphere whose radius is about 0.4 of its atom's shortest bond.", "A label such as O1 counts that element's sites, in the structure's order.", "The values with spin–orbit coupling rest on a further run, with no atom moved and the spins started along c. All the others leave it out.", "In our tests on oxides, the gap in r²SCAN with a U missed measured ones by 0.5 eV on average, and was about as often too wide as too narrow."], "caution": "Some of these results are doubtful; see the notes after them.", "structure": {"cell": {"a": 5.479, "b": 6.44, "c": 9.355, "beta": 124.51}, "sites": [["La", "2a", 0, 0.1461, 0], ["Bi", "2a", 0.2295, 0.3253, 0.7398], ["Zn", "2a", 0.4805, 0.1237, 0.4861], ["Fe", "2a", 0.7516, 0.2919, 0.2599], ["O", "2a", 0.0616, 0.0859, 0.3028], ["O", "2a", 0.3661, 0.3896, 0.2014], ["O", "2a", 0.4685, 0.0941, 0.6906], ["O", "2a", 0.5598, 0.2174, 0.0094], ["O", "2a", 0.8198, 0.2111, 0.4888], ["O", "2a", 0.9405, 0.4496, 0.8128]], "relaxed_in": "r²SCAN+U (U = 2.5 eV on Fe)", "starting_structure": "a calculated one from the Alexandria database"}, "values": {"magnetic_order": "antiferromagnetic", "kind_of_order_is_decided_in_this_method": true, "net_moment_μB_per_formula_unit": 0.0, "site_moments_μB": {"Bi": [0.07, -0.07], "Fe": [3.77, -3.77], "O1": [0.1, -0.1], "O3": [0.14, -0.14], "O6": [0.03, -0.03]}, "with_spin_orbit": {"sizes_of_spin_moments_μB": {"Fe": 3.77}}, "without_it_on_the_same_k_points": {"sizes_of_spin_moments_μB": {"Fe": 3.77}}, "list_of_orders": [{"order": "the ground state's order (spins opposed in none of the Fe–Fe pairs at 5.42 Å, all at 5.98 Å and all at 6.39 Å)", "energy_meV_per_magnetic_atom": -5.9}, {"order": "parallel spins", "energy_meV_per_magnetic_atom": 0}, {"order": "spins opposed in 1/4 of the Fe–Fe pairs at 5.42 Å, 1/4 at 5.98 Å and half at 6.39 Å", "energy_meV_per_magnetic_atom": 15.9}, {"order": "spins opposed in half of the Fe–Fe pairs at 5.42 Å, half at 5.98 Å and none at 6.39 Å", "energy_meV_per_magnetic_atom": 36}, {"order": "spins opposed in all of the Fe–Fe pairs at 5.42 Å, all at 5.98 Å and none at 6.39 Å", "energy_meV_per_magnetic_atom": 69}]}, "ground_state": {"method": "r²SCAN+U", "program": "dft", "energy_above_hull_meV_per_atom": 136}, "notes_on_the_results": {"notes": ["By their coarse meshes of k-points, the list's energies can be several meV off.", "Spins are parallel out to 5.48 Å, and opposed in all of the Fe–Fe pairs at 6.00 Å and in all at 6.08 Å. The spins form (010) layers 2.7 to 3.8 Å apart, two up and two down.", "This is the lowest state found from 14 collinear starts. The list's distances and energies, per Fe, are from rougher runs with fewer k-points, on the structure relaxed from parallel spins. With the two compared states relaxed and with the full k-points, this state lies 7.8 meV per Fe below parallel spins. The list leaves out further states, from +46 up. In the list, the states at 0 and +36 are metals.", "The electrons with a U may settle in several states, and this is the lowest that a search found in this cell.", "The ground state's band edges weren't searched for again with spin–orbit coupling, so its gap with that may be too wide."]}}